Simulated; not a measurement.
{"formula": "MnSbF4", "space_group": "I4_1/amd", "property": "refractive index and optical absorption", "method": {"name": "r²SCAN+U by independent particles, moved to HSE06's gap, without excitons, local fields, phonons or spin–orbit coupling", "program": "dft", "known_error": "We have no test on magnets, and in our tests on 54 other crystals with direct gaps over 1.2 eV, it missed the refractive index measured below the gap by 3% on average."}, "notes": ["In a magnet one shift for all transitions is crude, and those within an ion's own shell, which colour many such crystals, are missing.", "The onsets share the error of HSE06's gap. We have no test on such magnets, and in our tests on 44 magnetic insulators of 3d metals HSE06 missed the measured gap by 0.7 eV on average.", "Coordinates of k are in the reciprocal axes of the conventional cell.", "The remaining notes are on the crystal's structure and ground state.", "In our tests on five chlorides and bromides, the gap in r²SCAN with a U was up to 1.5 eV too narrow. We have tested no fluoride, whose gap may be several eV too narrow.", "r²SCAN+U can choose the wrong magnetic order, or give one to a crystal that really has none."], "values": {"refractive_index_at_long_wavelengths": 2.16, "electronic_permittivity": 4.68, "refractive_index_at_589_nm": 2.01, "birefringence_at_long_wavelengths": 0.007, "birefringence_at_589_nm": 0.005, "abbe_number": null, "onset_of_direct_absorption_at_1_per_μm_eV": 1.5, "onset_above_band_gap_eV": 0.0, "onset_of_direct_absorption_at_10_per_μm_eV": 1.61, "direct_absorption_at_589_nm_per_μm": 15, "efficiency_of_an_ideal_solar_cell_0.5_μm_thick_by_direct_absorption_percent": 31.9}, "structure": {"origin_choice": 2, "cell": {"a": 8.003, "c": 5.961}, "sites": [["Mn", "4a", 0, 0.75, 0.125], ["Sb", "4b", 0, 0.25, 0.375], ["F", "16h", 0, 0.0136, 0.7375]], "relaxed_in": "r²SCAN+U (U = 1.7 eV on Mn)", "starting_structure": "a calculated one from the Alexandria database"}, "ground_state": {"method": "r²SCAN+U", "program": "dft", "energy_above_hull_meV_per_atom": 373, "magnetic_order": "antiferromagnetic"}, "notes_on_the_results": {"notes": ["Every transition is moved up by 0.55 eV, which makes the least direct gap 1.50 eV, as in HSE06. That is also its band gap.", "The transition across r²SCAN+U's least direct gap, at the zone-boundary point k = (0.5, 0.5, 0), is allowed: its Kane energy 2|p|²/m is 1.00 eV, as a mean over polarisations (1.5 across c and 0.00 along c).", "The polarisations' onsets lie close together: their spread, from where one reaches 1 per μm to where all do, is 0.04 eV.", "Up to 8 eV, the mean ε₂, smoothed, has peaks of 4.3 at 1.7 eV, 2.3 at 4.1 eV, 2.9 at 5.4 eV and 3.5 at 6.5 eV.", "Light of 589 nm lies above the direct gap, so the index there is the real part of a complex one, which we haven't tested and which can change fast with the wavelength. The mean index doesn't rise from 656 nm to 486, where it is 2.11 and 1.72, so it has no Abbe number.", "Sunlight (AM1.5G) offers 29.0 mA/cm² above the band gap of 1.50 eV, of which a film 500 nm thick on a mirror, with no reflection at its front, absorbs 28.8. With only the radiative loss of a perfect absorber with that gap, a film's efficiency would be 31.9%."]}, "run_times": {"this_property": ["HSE06 single point with band energies (12 atoms, 45 k-points, bands at 6 k-points, spin-polarised): 52 s on 16 vCPUs (AMD EPYC).", "r²SCAN+U single point with independent-particle optics, 2 runs (12 atoms, 256 k-points, spin-polarised): 1.9 min (1 k-point for the optics, 27 empty bands) and 14 min (50 empty bands) on 4 vCPUs (AMD EPYC).", "Together these used 77 vCPU-minutes."]}}